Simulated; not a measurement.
{"formula": "Cs2SrHgCl6", "space_group": "Fm-3m", "property": "refractive index and optical absorption", "method": {"name": "r²SCAN+rVV10 by independent particles, moved to HSE06's gap, without excitons, local fields, phonons or spin–orbit coupling", "program": "dft", "known_error": "In our tests on 54 crystals with direct gaps over 1.2 eV, it missed the refractive index measured below the gap by 3% on average, while Abbe numbers were about a quarter too high, and absorption near the edge was often only half the measured."}, "notes": ["If p, d or f levels of Hg form a band edge, spin–orbit coupling mixes them, which can brighten a weak or forbidden transition, though not one that parity forbids.", "The onsets rest on HSE06's gap, which is too narrow in such halides, and leave out excitons, which lower a real edge and so take back part of that error. In our tests on five, that gap lay from 1.5 eV under the measured edge of absorption to 0.3 above it.", "The remaining notes are on the crystal's structure and ground state.", "The gap of a halide in r²SCAN+rVV10 is typically 25 to 35% too narrow, by our tests."], "values": {"refractive_index_at_long_wavelengths": 1.72, "electronic_permittivity": 2.96, "refractive_index_at_589_nm": 1.75, "abbe_number": 34, "onset_of_direct_absorption_at_1_per_μm_eV": 4.6, "onset_above_band_gap_eV": 0.43, "onset_of_direct_absorption_at_10_per_μm_eV": 4.88, "direct_absorption_at_589_nm_per_μm": 0, "efficiency_of_an_ideal_solar_cell_0.5_μm_thick_by_direct_absorption_percent": 0.0}, "structure": {"cell": {"a": 10.898}, "sites": [["Cs", "8c", 0.25, 0.25, 0.25], ["Sr", "4a", 0, 0, 0], ["Hg", "4b", 0.5, 0.5, 0.5], ["Cl", "24e", 0.2576, 0, 0]], "relaxed_in": "r²SCAN+rVV10", "starting_structure": "a calculated one from the Alexandria database"}, "ground_state": {"method": "r²SCAN+rVV10", "program": "dft", "energy_above_hull_meV_per_atom": 31, "magnetic_order": "none"}, "notes_on_the_results": {"notes": ["Every transition is moved up by 0.87 eV, which makes the least direct gap 4.59 eV, as in HSE06. The band gap in HSE06 is 4.17 eV, and without phonons nothing is absorbed between the two.", "The transition across r²SCAN+rVV10's least direct gap, at Γ, is forbidden or nearly so: its Kane energy 2|p|²/m is under 0.01 eV. The first transition at that point whose mean Kane energy is 1 eV or more lies 0.28 eV higher.", "Up to 12 eV, the mean ε₂, smoothed by 0.1 eV, has peaks of 1.2 at 5.5 eV, 3.0 at 6.8 eV and 4.4 at 8.8 eV."]}, "run_times": {"this_property": ["HSE06 single point with band energies (10 atoms, 16 k-points, bands at 3 k-points): 25 s on 16 vCPUs (Intel Xeon).", "r²SCAN+rVV10 single point with independent-particle optics (10 atoms, 4×4×4 k-mesh, 107 bands, k·p interpolation between the k-points): 44 s on 4 vCPUs (Intel Xeon).", "r²SCAN+rVV10 single point with independent-particle optics (10 atoms, 4×4×4 k-mesh, 1 k-point for the optics, 32 empty bands): 29 s on 4 vCPUs (Intel Xeon).", "Together these used 12 vCPU-minutes."]}}